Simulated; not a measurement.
{"formula": "Ca4Pd3Zn", "space_group": "I4/mcm", "property": "optical response and colour of a metal", "method": {"name": "r²SCAN", "program": "dft", "known_error": "In our tests on 21 metals, its reflectance near 633 nm missed the measured one by 4 percentage points in the median, but by 19 to 28 in copper, TiN and AuAl₂, and in an earlier test by 38 in VN."}, "notes": ["The spectrum is that of independent particles, without local fields or spin–orbit coupling. The free electrons' damping isn't calculated, but taken as 0.1 eV. The transitions between bands are smeared by 0.1 eV, and their lifetimes, which would smooth peaks and dips, are left out.", "A reflectance is a flat surface's at normal incidence, and the colour is that of its mirror reflection in daylight. They and ε are means over polarisations. The film is free-standing and has that mean ε, and the sunlight is AM1.5G. The sphere is far smaller than the wavelength, and a value for a range is a mean over photon energy.", "The lowest plasmon is taken as the first energy at which ε₁ rises through zero with an ε₂ under 2, or under 5 if that zero is sharp. The strongest peak of energy loss can lie far higher."], "structure": {"cell": {"a": 11.243, "c": 5.654}, "sites": [["Ca", "16k", 0.0839, 0.2206, 0], ["Pd", "4a", 0, 0, 0.25], ["Pd", "8h", 0.1416, 0.6416, 0], ["Zn", "4b", 0, 0.5, 0.25]], "relaxed_in": "r²SCAN", "starting_structure": "a calculated one from the Alexandria database"}, "values": {"unscreened_plasma_energy_of_free_electrons_eV": 2.86, "polarisation_of_plasmon_and_onset": "none, as they are those of the mean ε", "lowest_plasmon_eV": 7.27, "interband_onset_eV": null, "reflectance_percent": {"450 nm": 46, "550 nm": 57, "633 nm": 63, "650 nm": 64}, "permittivity_at_633_nm": {"ε1": -8.4, "ε2": 11}, "interband_ε2": {"0.5 eV": 82, "0.75 eV": 58, "1 eV": 36, "1.25 eV": 24, "1.5 eV": 20, "2 eV": 10, "3 eV": 6.8, "5 eV": 3.6}, "plasmonic_quality_−ε1/ε2_at_633_nm": 0.8, "colour_CIELAB": {"L*": 80, "a*": 1, "b*": 11, "C*": 11}, "sunlight_absorbed_by_an_opaque_piece_percent": 37, "daylight_through_a_10_nm_film_percent": 42, "width_of_hyperbolic_range_eV": 0.0, "absorption_of_a_small_sphere_in_water_um2_per_um3": {"400 to 700 nm": 31, "700 to 1350 nm": 5.8}, "mean_interband_ε2_from_800_to_2500_nm": 41}, "ground_state": {"method": "r²SCAN", "program": "dft", "energy_above_hull_meV_per_atom": 75, "magnetic_order": "none"}, "notes_on_the_results": {"notes": ["The free electrons' plasma energy is 2.86 eV (2.8 across c and 2.9 along c). With the transitions between bands, the lowest plasmon lies at 7.27 eV, where the mean ε₁ rises through zero and ε₂, with the free electrons' part, is 1.9. By axis, the lowest plasmons are: none under 8 eV (a zero at 3.53 eV is too damped) across c and 7.09 eV along c.", "The mean ε₂ of the transitions between bands is already over 1 at 0.3 eV, the lowest energy that is looked at, so no onset is given. A clear window, in which it stays under 1 just above the plasmon, is looked for only where the plasmon lies under 5 eV.", "At 633 nm, by axis, ε is −6.1 + 11i across c and −13 + 10i along c. Depending on the polarisation, it reflects 58% across c and 74% along c, a contrast of 16 points.", "The absorption of a small sphere of it in water has no strong, clear peak between 0.5 and 5 eV, but rises to 123 μm² per μm³ by 5 eV. The sphere's plasmon needs ε₁ near −3.5 and a small ε₂.", "From 7.67 eV to 7.94 eV, ε₁ is negative for one polarisation and positive for another, and that is the widest of several such stretches. But to count as hyperbolic it has to be larger in size than ε₂ in both, and no such range is 0.05 eV wide. Within that stretch it comes nearest at 7.87 eV, where ε is −0.36 + 2.8i across c and 0.38 + 2.9i along c."]}, "run_times": {"this_property": ["r²SCAN single point with independent-particle optics (16 atoms, 160 k-points, 80-point k-mesh for the optics, 278 bands, k·p interpolation between the k-points): 4.5 min on 4 vCPUs (Intel Xeon)."]}}